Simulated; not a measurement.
{"formula": "SmVO4", "space_group": "I4_1/amd", "property": "quasiparticle band gap", "method": {"name": "G₀W₀ from r²SCAN with our DFT code's correction for the incomplete basis, without phonons or spin–orbit coupling", "program": "Our DFT code, with the basis correction from", "known_error": "In our tests on 28 compounds of Ti, V or Cr, G₀W₀ from r²SCAN with the basis correction and the self-energy's diagonal alone missed 9 measured band gaps by 0.3 eV on average (by 6% in the median) and by 0.9 at worst, and was too wide in 7 and too narrow in 2. It lay from 0.27 eV below to 2.61 eV above the 19 measured optical gaps, which excitons can lower, and differed from them by 32% in the median. Spin–orbit coupling was included in 24 of those tests."}, "notes": ["Excitons absorb light below this gap: by some tens of meV in a covalent semiconductor, by up to several tenths of an eV in an oxide, and by 1 to 4 eV where molecular ions or separate groups, such as NO₂⁻ or VO₄³⁻, hold them.", "Coordinates of k are in the reciprocal axes of the conventional cell.", "The remaining notes are on the crystal's structure and ground state.", "Sm is calculated as trivalent, with its 4f electrons held in the core, so their moment and levels are left out. Its PAW file is pslibrary's, regenerated with an added f projector that was set by agreement with VASP.", "Sm's empty 4f level may really lie below the conduction band, and narrow the gap."], "caution": "Some of these results are doubtful; see the notes after them.", "values": {"band_gap_eV": 4.95, "gap_type": "direct, or nearly so", "valence_top_at": "Γ", "conduction_bottom_at": "Γ", "least_direct_gap_eV": 4.95, "numerical_error_eV": 0.25, "quasiparticle_weight_at_valence_top": 0.75, "quasiparticle_weight_at_conduction_bottom": 0.77, "gap_between_the_same_states_in_r²SCAN_eV": 3.36, "gap_between_the_same_states_with_bare_exchange_eV": 15.2}, "structure": {"origin_choice": 2, "cell": {"a": 7.271, "c": 6.369}, "sites": [["Sm", "4a", 0, 0.75, 0.125], ["V", "4b", 0, 0.25, 0.375], ["O", "16h", 0, 0.069, 0.204]], "relaxed_in": "r²SCAN", "starting_structure": "a measured one from the Crystallography Open Database"}, "ground_state": {"method": "r²SCAN", "program": "our DFT code", "energy_above_hull_meV_per_atom": 0, "band_gap_eV": 3.36, "magnetic_order_without_4f_moments": "none"}, "notes_on_the_results": {"notes": ["Other k-points, in another valley or along a flat band, lie so near an edge in energy that whether the gap is direct is too close to tell. Taken at face value, the valence band is 0.02 eV lower at a point near k = (0, 0, 0.29) than at Γ.", "On 64 k-points, with the screening and the empty bands cut off at 100 eV, G₀W₀'s gap is an unconverged 5.22 eV between the final edge states. Extrapolating the mesh, from 32 and 64 points, changes that by 0.00 eV. Our DFT code's own correction for the incomplete basis, taken from two further runs on that finer mesh, one without it and one with it and with the program's own choice of bands and screening cutoff, changes it by −0.27 eV. The numerical error is about ±0.25 eV, mostly from the basis. The basis's share of that error isn't measured for this crystal, but is taken as 40% of the correction, and at least 0.25 eV.", "The compact d levels of V converge very slowly with the basis in GW, so where they form a band edge, the gap rests on our DFT code's correction for that basis, and may be off by a few tenths of an eV. Its accuracy isn't established for V, where the error may be larger.", "The 4f electrons of Sm are held in the core, so this is the gap between the other bands, and any 4f level inside it is missed.", "As is usual, this G₀W₀ takes only the self-energy's diagonal, and linearises the quasiparticle equation. The weights Z are from the runs without the basis correction.", "Our DFT code gives the quasiparticle levels and their correction for the basis, and our own scripts extrapolate them in k-points and interpolate them onto a denser mesh of k-points."]}, "run_times": {"this_property": ["Our DFT code, G₀W₀@r²SCAN quasiparticle energies with their ground state (12 atoms, 32 k-points, 430 bands, 100 eV screening cutoff): 67 s on 4 vCPUs (Intel Xeon).", "Our DFT code, G₀W₀@r²SCAN quasiparticle energies with their ground state (12 atoms, 4×4×4 k-mesh, 430 bands, 100 eV screening cutoff): 17 s on 16 vCPUs (AMD EPYC).", "Our DFT code, r²SCAN single point with band energies (12 atoms, 4×4×4 k-mesh, bands at 10 k-points): 5 s on 4 vCPUs (Intel Xeon).", "Our DFT code, G₀W₀@r²SCAN quasiparticle energies without the basis correction, with their ground state (12 atoms, 4×4×4 k-mesh, 430 bands, 100 eV screening cutoff): 50 s on 4 vCPUs (Intel Xeon).", "Our DFT code, G₀W₀@r²SCAN quasiparticle energies with the basis correction, with their ground state (12 atoms, 4×4×4 k-mesh, 310 bands, 100 eV screening cutoff): 49 s on 4 vCPUs (Intel Xeon).", "Together these used 16 vCPU-minutes."]}}